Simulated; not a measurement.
{"formula": "ScAuPb", "space_group": "F-43m", "property": "effective masses", "method": {"name": "r²SCAN without spin–orbit coupling or phonons, as the bare bands' conductivity masses, averaged over each edge's carriers at 300 K", "program": "The DFT code and BoltzTraP2 26.3.1", "known_error": "In our tests against HSE06 with spin–orbit coupling, r²SCAN's mean masses were 8% off for the electrons of 12 semiconductors and 13% off for the holes of nine, which were mostly too light."}, "notes": ["The distance to the next band is the least at one k-point, among the states within 0.1 eV of the edge.", "Spin–orbit coupling on its heavy atoms can change the masses markedly.", "Spin–orbit coupling splits a degenerate valence top, and in our tests on nine cubic crystals made the holes' density-of-states mass 1.8 times lighter.", "The remaining notes are on the crystal's structure and ground state.", "Without spin–orbit coupling, the gap in r²SCAN of a compound of Pb, Bi or Po can be far wider than the real one, as it is in PbTe and Bi₂Te₃.", "With spin–orbit coupling a gap in r²SCAN is usually too narrow, so it needn't be nearer the real one than the gap without."], "caution": "Some of these results are doubtful; see the notes after them.", "structure": {"cell": {"a": 6.577}, "sites": [["Sc", "4a", 0, 0, 0], ["Au", "4c", 0.25, 0.25, 0.25], ["Pb", "4b", 0.5, 0.5, 0.5]], "relaxed_in": "r²SCAN", "starting_structure": "a calculated one, made by putting other elements into a structure from the Materials Project or the Crystallography Open Database and relaxing it with the learned potential PET-OMat"}, "values": {"electron_mass_mₑ": 0.53, "electron_density_of_states_mass_mₑ": 1.7, "effective_density_of_conduction_states_at_300_K_per_cm3": 5.4e+19, "conduction_bottom_at": "X", "distance_to_the_next_conduction_band_eV": 1.1, "hole_mass_mₑ": 0.47, "hole_density_of_states_mass_mₑ": 1.6, "effective_density_of_valence_states_at_300_K_per_cm3": 5.3e+19, "valence_top_at": "Γ", "distance_to_the_next_valence_band_eV": 0.0}, "ground_state": {"method": "r²SCAN", "program": "dft", "energy_above_hull_meV_per_atom": 0, "magnetic_order": "none"}, "notes_on_the_results": {"notes": ["Three bands meet at the valence top, to within 5 meV.", "Spin–orbit coupling may invert these bands, which would make these masses false.", "The remaining notes are on the crystal's structure and ground state.", "Spin–orbit coupling takes the ground state's density of states at the Fermi level from 0.00 to 0.03 per eV per atom."]}, "run_times": {"this_property": ["r²SCAN single point with band energies, 6 runs (3 atoms, 7×7×7 k-mesh): from 5 s (bands at 201 k-points) to 21 s (bands at 320 k-points) on 4 vCPUs (Intel Xeon), summing to 70 s.", "BoltzTraP2, band interpolation and Boltzmann transport (3 atoms, 4 bands, 557 irreducible k-points): 34 s on 4 vCPUs (AMD EPYC).", "Together these used 6.9 vCPU-minutes."]}}